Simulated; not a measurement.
{"formula": "Ra2GaGeN", "space_group": "P2_1/m", "property": "spin–orbit splittings at the band edges", "method": {"name": "r²SCAN with spin–orbit coupling", "program": "dft", "known_error": "In our tests on 11 semiconductors with no atom heavier than tellurium, r²SCAN's split-off energies were typically 5% under the measured ones (in Carrier and Wei, arXiv:cond-mat/0403409), while its gaps are usually too narrow, and its spin splittings have had only one test against measurement (Sakano et al., arXiv:1205.3005)."}, "notes": ["The bands, and so the gap, were made self-consistent with spin–orbit coupling, with no atom moved.", "The crystal has an inversion, which with time reversal keeps every level twofold, so no band's spins are split.", "Coordinates of k are in the reciprocal axes of the conventional cell.", "The remaining notes are on the crystal's structure and ground state.", "Nearly all the compounds of Ra from which the hull is built are copies of like elements' compounds, so a missing competing phase is likelier than usual."], "caution": "The crystal's structure or ground state is in some doubt; see the notes after the results.", "values": {"r²SCAN_gap_without_the_coupling_eV": 0.22, "r²SCAN_gap_with_the_coupling_eV": 0.23, "valence_top_at": "zone-boundary point k = (0.5, 0, 0)", "conduction_bottom_at": "near k = (0.5, 0.46, −0.5)", "valence_spin_splitting_meV": 0, "valence_spin_splitting_coefficient_α_eV_Å": 0, "conduction_spin_splitting_meV": 0, "conduction_spin_splitting_coefficient_α_eV_Å": 0}, "structure": {"cell": {"a": 7.432, "b": 4.248, "c": 9.569, "beta": 109.08}, "sites": [["Ra", "2e", 0.1875, 0.25, 0.3833], ["Ra", "2e", 0.2052, 0.25, 0.9602], ["Ga", "2e", 0.5402, 0.25, 0.7536], ["Ge", "2e", 0.652, 0.25, 0.2965], ["N", "2e", 0.8086, 0.25, 0.8279]], "relaxed_in": "r²SCAN+rVV10", "starting_structure": "a calculated one, made by putting other elements into a structure from the Materials Project or the Crystallography Open Database, with its cell estimated from like compounds, by learned potentials and a fit to DFT's volumes"}, "ground_state": {"method": "r²SCAN+rVV10", "program": "dft", "energy_above_hull_meV_per_atom": 0, "magnetic_order": "none"}, "notes_on_the_results": {"notes": ["Without the coupling, neither edge is a threefold level that lies clear of the other bands, so no split-off energy is given.", "The remaining notes are on the crystal's structure and ground state.", "In r²SCAN+rVV10, a gap as narrow as this crystal's is often half the real one, or less."]}, "run_times": {"this_property": ["r²SCAN single point, 2 runs (10 atoms): 16 s (36 k-points) and 43 s (140 k-points) on 4 vCPUs (Intel Xeon).", "r²SCAN single point with band energies (10 atoms, 90 k-points, bands at 120 k-points): 30 s on 16 vCPUs (Intel Xeon).", "r²SCAN single point with band energies, 2 runs (10 atoms, 90 k-points): 51 s (bands at 41 k-points) and 66 s (bands at 19 k-points) on 4 vCPUs (Intel Xeon).", "r²SCAN+SOC single point with band energies (10 atoms, 48 k-points, with a search for the band edges over many further k-points): 16 min on 16 vCPUs (Intel Xeon).", "Together these used 4.7 vCPU-hours."]}}